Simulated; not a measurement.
{"formula": "Sb2(SO4)3", "space_group": "P2_1/c", "property": "point defect", "of": {"defect": "interstitial H"}, "method": {"name": "HSE06 supercell at one k-point, with the atoms held where r²SCAN left them after a search in PBEsol, and corrected for its size", "program": "VASP 6.6.1, with our DFT code for the band gap and the permittivities, and pydefect 0.10.1 for the correction", "known_error": "Hydrogen's levels were 0.09 eV from measured ones on average in eight semiconductors, though in wide gaps it came out deep where a shallow state is also seen."}, "notes": ["Charges from +1 to −3 were calculated, in a supercell of 136 atoms whose images lie 9.6 Å apart. There, at one mean-value k-point, away from Γ, VASP relaxed 17 defect structures with PBEsol, and then, with r²SCAN, the best at each charge that the defect held. A relaxation stops, often at its first step in the second functional, once it is predicted to gain under 4 meV more in the first or 8 meV in the second, and that gain is counted. One that runs out of steps may have up to 50 meV left. The size correction (after Kumagai and Oba) uses a static permittivity of 17 to 26 by axis.", "The study in r²SCAN has these doubts. A charge more negative than −1 would be unusual for this defect, and isn't counted. Its last electrons may be trapped on the host's atoms beside it. Whether a charge more negative than −1 is stable isn't known, since that turns on an energy that this method can't give. The hybrid ran only on its structures, so a level beside a charge of −3 isn't settled here either.", "Only its likeliest places were calculated, so a lower one may have been missed. Only the nearest neighbours are listed, so longer bonds may be left out.", "The remaining notes are on the crystal's structure and ground state.", "The gap in r²SCAN is typically 20 to 30% too narrow, by our tests.", "With spin–orbit coupling a gap in r²SCAN is usually too narrow, so it needn't be nearer the real one than the gap without."], "caution": "Some of these results are doubtful; see the notes after them.", "values": {"host_band_gap_eV": 5.58, "stable_charges": [1, -1], "further_charges_may_be_stable": true, "transition_levels": [{"charges": "+1/-1", "above_valence_band_eV": 3.57, "below_conduction_band_eV": 2.01}]}, "structure": {"cell": {"a": 13.169, "b": 4.822, "c": 17.804, "beta": 126.43}, "sites": [["Sb", "4e", 0.1223, 0.1969, 0.4429], ["Sb", "4e", 0.3487, 0.0552, 0.7793], ["S", "4e", 0.1625, 0.6297, 0.6091], ["S", "4e", 0.1779, 0.6759, 0.3306], ["S", "4e", 0.4419, 0.0574, 0.6123], ["O", "4e", 0.0524, 0.5058, 0.5981], ["O", "4e", 0.0948, 0.5537, 0.2387], ["O", "4e", 0.1551, 0.5606, 0.3989], ["O", "4e", 0.1361, 0.5912, 0.0705], ["O", "4e", 0.1702, 0.5248, 0.8338], ["O", "4e", 0.2072, 0.057, 0.0666], ["O", "4e", 0.2712, 0.641, 0.7112], ["O", "4e", 0.3128, 0.5882, 0.3714], ["O", "4e", 0.3184, 0.0663, 0.5193], ["O", "4e", 0.4339, 0.5474, 0.1851], ["O", "4e", 0.4701, 0.1115, 0.3938], ["O", "4e", 0.4849, 0.1422, 0.1313]], "relaxed_in": "r²SCAN", "starting_structure": "a calculated one from the Open Quantum Materials Database"}, "ground_state": {"method": "r²SCAN", "program": "our DFT code", "energy_above_hull_meV_per_atom": 0, "magnetic_order": "none"}, "notes_on_the_results": {"notes": ["VASP then ran HSE06 on six of the defect's structures and on the perfect cell, with the atoms held. Those are the states that were stable in r²SCAN or might become so, and the hybrid hasn't tested any other charge. The valence-band top is the perfect cell's highest level, moved by r²SCAN's step from its k-point to the true top, and the gap of 5.6 eV is HSE06's by our DFT code. These values leave out spin–orbit coupling, which narrows the ground state's gap by 0.11 eV.", "As the Fermi level rises through the gap, the defect's charge seems to go from +1 to −1, then −3. (+1/−1) lies 3.57 eV above the valence-band top and 2.01 eV below the conduction-band bottom. It takes more than one electron at once (negative U), and there the charge 0 lies 0.83 eV higher. (−1/−3) isn't settled, and came out 4.04 eV above the valence-band top and 1.54 eV below the conduction-band bottom. It takes more than one electron at once (negative U), and there the charge −2 lies 0.30 eV higher.", "Counting from the valence-band top, the study from r²SCAN's energies, in the same gap, has (+1/−1) at 3.50 eV; (−1/−3) at 4.01 eV. Not all of that study's levels are settled.", "At a charge of +1, it has 1 O at 1.01 Å. At a charge of −1, it has 1 Sb at 1.71 Å, and one Sb atom has moved 1.1 Å towards it. At a charge of −3, it has 1 Sb at 1.70 Å, and one Sb atom has moved 1.7 Å towards it.", "HSE06 often makes so wide a gap too narrow, by a few tenths of an eV or, in the widest, by over 2 eV, so levels may lie further from one edge or both than is given, and one just inside the true gap may be missed.", "The remaining notes are on the crystal's structure and ground state.", "The ground state's band edges weren't searched for again with spin–orbit coupling, so its gap with that may be too wide."]}, "run_times": {"this_property": ["Our DFT code, r²SCAN single point (68 atoms, 12 k-points): 13 s on 16 vCPUs (AMD EPYC).", "Our DFT code, HSE06 single point with band energies (68 atoms, 8 k-points, bands at 1 k-point): 5.2 min on 32 vCPUs (AMD EPYC).", "Our DFT code, r²SCAN single point with band energies (68 atoms, 30 k-points, bands at 4 k-points): 21 s on 16 vCPUs (AMD EPYC).", "Our DFT code, r²SCAN DFPT Γ-point phonons, permittivity and Born charges with their ground state (68 atoms, 12 k-points, further k-points of its own for the field's response): 7.2 min on 16 vCPUs (AMD EPYC).", "pydefect, finite-size charge corrections, 31 runs: 2 to 4 s each on 4 vCPUs, summing to 85 s.", "Its runs, timed or not, include those on the perfect crystal, and the semilocal search for the defect's structures."]}}